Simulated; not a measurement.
{"formula": "Ca2CoSi", "space_group": "Fmm2", "property": "relaxed structure and formation energy", "method": {"name": "r²SCAN+rVV10", "program": "dft", "known_error": "On layered crystals in our tests, it missed measured formation enthalpies by 0.08 eV per atom and volumes by 1.9% on average. Its competing phases and elements may have used any of our builds. Put on one zero, their energies agreed within 0.13 meV per atom in nine of ten, but about one magnetic run in fifty ended in another state."}, "notes": ["A learned potential took the relaxation's first steps, and DFT finished it. No distortion of lower symmetry was looked for, except any that an order of spins or orbitals brings, so the crystal may be unstable against one.", "The hull is built from a list of measured and predicted phases of these elements, in the same method. Most of those were relaxed by a learned potential and then loosely by DFT, which in a few left the potential's cell as it was.", "In our tests the cohesive energies of 22 transition metals missed by 0.4 eV per atom on average, and a compound carries its elements' errors in proportion.", "The states at the Fermi level are averaged over about 0.1 eV.", "Our list of phases has no other structure of this formula, so none was compared.", "r²SCAN puts the magnetic metals Cr, Fe and Co too low in energy beside many of their compounds, so one that has been made can seem unstable, most of all where that element is among its competing phases. In our tests, the formation energies of CoSb, Co₂P, Zr₂Co, HfCo₂, FeGe, FeSi and Cr₃Si lay about 0.1 to 0.2 eV per atom above measured ones, but those of Pt's alloys with Cr or Fe (CrPt₃, FePt, FePt₃ and Fe₃Pt) lay about as far below."], "caution": "Some of these results are doubtful; see the notes after them.", "structure": {"cell": {"a": 3.983, "b": 15.227, "c": 6.796}, "sites": [["Ca", "8c", 0, 0.1292, 0], ["Co", "4a", 0, 0, 0.3336], ["Si", "4a", 0, 0, 0.6676]], "relaxed_in": "r²SCAN+rVV10", "before_relaxation": {"source": "a calculated one from the Alexandria database", "space_group": "Fmm2", "cell": {"a": 3.998, "b": 15.233, "c": 6.868}, "sites": [["Ca", "8c", 0, 0.1277, 0], ["Co", "4a", 0, 0, 0.3321], ["Si", "4a", 0, 0, 0.6661]]}}, "values": {"formation_energy_eV_per_atom": -0.255, "energy_above_hull_meV_per_atom": 161, "cohesive_energy_eV_per_atom": 3.81, "band_gap_eV": 0.0, "states_at_fermi_level_per_eV_per_atom": 0.76, "unenhanced_sommerfeld_coefficient_mJ_per_K2_per_mol_of_atoms": 1.78, "density_g_per_cm3": 2.69, "volume_Å3_per_atom": 25.76, "magnetic_order": "antiferromagnetic", "kind_of_order_is_decided_in_this_method": true, "net_moment_μB_per_formula_unit": 0.0, "dimensions_of_bonding": 2, "is_polar": true, "nearest_neighbours_Å": {"Co–Si": 2.27, "Ca–Si": 3.0}, "neighbours": {"Ca": "3 Si (1 at 3.00 and 2 at 3.02 Å) and 3 Co (1 at 3.00 and 2 at 3.02 Å)", "Co": "3 Si (1 at 2.27 and 2 at 2.29 Å) and 6 Ca (2 at 3.00 and 4 at 3.02 Å)", "Si": "3 Co (1 at 2.27 and 2 at 2.29 Å) and 6 Ca (2 at 3.00 and 4 at 3.02 Å)"}, "shortest_distances_of_other_pairs_Å": {"Ca–Ca": 3.93, "Co–Co": 3.94, "Si–Si": 3.94}, "lowest_mixture_of_other_formulas": [{"formula": "Ca2Si", "space_group": "Pnma", "share_of_atoms": 0.75, "formation_energy_eV_per_atom": -0.555, "structure_is_from": "the Materials Project"}, {"formula": "Co", "share_of_atoms": 0.25}], "energy_above_that_mixture_meV_per_atom": 161}, "notes_on_the_results": {"notes": ["The strongest bonds, judged by their lengths, form layers, and the shortest contact between those is Ca–Ca at 4.18 Å.", "The formation energy is relative to fcc Ca, ferromagnetic fcc Co (lower in r²SCAN+rVV10 than its usual form) and diamond Si.", "Only some starts reach its moments, and DFT often gives such a metal moments that the real one lacks, so this one's may not be real.", "In its magnetic order, a distortion shifts atoms by up to 0.02 Å, which is averaged out in the structure that is given."]}, "run_times": {"relaxation_and_ground_state": ["The learned potential PET-OMat, first guess at the structure, which DFT may not use (4 atoms): 7 s on 4 vCPUs (AMD EPYC).", "r²SCAN+rVV10 single point, 11 runs: from 5 s (4 atoms, 324 k-points, light settings) to 33 s (8 atoms, 162 k-points, spin-polarised, light settings) on 4 vCPUs, summing to 3.5 min.", "r²SCAN+rVV10 single point, 2 runs (spin-polarised, light settings): 15 s (16 atoms, 96 k-points) and 19 s (8 atoms, 192 k-points) on 16 vCPUs.", "r²SCAN+rVV10 relaxation, 10 runs: from 16 s (4 atoms, 2,560 k-points, 6 steps) to 1.7 min (16 atoms, 640 k-points, spin-polarised, 4 steps) on 16 vCPUs, summing to 8.4 min.", "r²SCAN+rVV10 relaxation (4 atoms, 384 k-points, 7 steps): 16 s on 4 vCPUs (AMD EPYC).", "r²SCAN+rVV10 single point with band energies (16 atoms, 640 k-points, bands at 120 k-points, spin-polarised): 92 s on 16 vCPUs (AMD EPYC).", "Together these used 3.1 vCPU-hours."]}}